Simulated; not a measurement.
{"material": "amorphous Ti₃₀Nb₂₇Zr₂₄Si₁₉ oxide", "nominal_atomic_percent": {"Nb": 8.61, "O": 68.1, "Si": 6.06, "Ti": 9.57, "Zr": 7.66}, "how_its_cells_were_made": "The learned potential PET-MAD-S 1.6 cooled 6 melts of about 100 atoms (starting temperature 3400 to 4100 K) at 76 to 90 K/ps, with its pressure corrected to DFT's, to 45% of their starting temperature, and then to 300 K in a few ps. VASP, in r²SCAN+rVV10 without spin, then relaxed each glass's atoms and volume at 0 K. Springs kept the hot anions from pairing. So fast a quench leaves more disorder than a real glass has, and the composition may really crystallise or unmix.", "cell": "Number 5 of 6. One cell's values scatter about the glass's.", "atoms_in_the_cell": {"Nb": 8, "O": 66, "Si": 6, "Ti": 10, "Zr": 7}, "structure": {"method": "A learned potential's quench, last relaxed in r²SCAN+rVV10 by our DFT code.", "cubic_cell_side_angstrom": 10.849, "positions_angstrom": {"Nb": [[4.21, 3.13, 2.64], [6.11, 3.45, 10.4], [4.79, 0.46, 4.38], [2.19, 2.59, 6.07], [2.75, 3.81, 9.02], [4.01, 9.7, 10.04], [5.39, 5.06, 5.6], [8.16, 7.15, 4.32]], "O": [[0.11, 2.2, 1.01], [2.43, 2.61, 2.34], [2.73, 8.4, 2.33], [3.53, 5.69, 5.43], [8.33, 10.46, 9.39], [6.99, 4.7, 0.65], [5.26, 7.43, 2.12], [0.76, 4.94, 8.92], [0.48, 1.46, 5.38], [7.31, 8.08, 8.35], [9.69, 3.99, 7.31], [9.78, 3.41, 9.92], [0.65, 7.15, 0.48], [4.91, 4.36, 3.84], [2.74, 6.75, 7.82], [10.28, 9.39, 10.75], [6.07, 10.02, 9.89], [2.55, 8.43, 10.12], [10.71, 0.94, 9.5], [2.4, 10.58, 4.42], [8.04, 7.68, 0.05], [3.27, 3.82, 7.15], [2.14, 10.75, 10.81], [1.14, 0.04, 2.23], [9.27, 8.78, 4.81], [5.85, 3.26, 6.05], [10.52, 8.86, 2.46], [9.02, 5.74, 9.07], [4.64, 3.81, 1.03], [4.57, 3.44, 9.29], [2.51, 0.8, 6.92], [0.96, 6.61, 5.96], [7.23, 5.07, 6.83], [6.13, 5.72, 9.34], [3.76, 0.39, 9.04], [9.39, 9.61, 7.24], [9.24, 3.25, 4.94], [4.99, 7.62, 10.39], [3.6, 2.07, 4.85], [6.54, 0.59, 4.84], [9.15, 6.71, 6.39], [3.31, 8.2, 5.83], [4.44, 10.3, 6.06], [1.15, 10.13, 8.28], [5.32, 6.7, 7.02], [4.49, 8.69, 8.27], [8.74, 1.32, 6.49], [4.83, 9.64, 3.51], [2.28, 2.42, 10.26], [1.41, 2.57, 7.99], [6.65, 6.04, 4.58], [7.83, 10.05, 1.48], [0.76, 9.21, 5.67], [1.19, 3.95, 5.27], [7.22, 3.0, 8.86], [5.06, 1.49, 2.72], [6.08, 1.7, 0.21], [10.83, 7.93, 8.41], [7.97, 7.56, 2.54], [3.14, 5.57, 9.84], [9.36, 0.47, 4.24], [4.46, 9.81, 1.02], [9.49, 5.88, 3.98], [6.63, 10.24, 7.28], [8.64, 1.48, 0.3], [6.79, 8.52, 5.42]], "Si": [[4.31, 8.72, 2.26], [2.6, 6.76, 6.2], [10.03, 1.98, 10.57], [10.05, 4.5, 8.81], [9.75, 1.75, 5.23], [7.11, 9.64, 8.69]], "Ti": [[7.53, 6.27, 8.19], [4.49, 6.76, 8.86], [5.24, 8.66, 6.54], [10.37, 8.08, 6.61], [1.91, 0.87, 8.83], [8.98, 8.68, 1.23], [7.3, 0.32, 0.15], [1.71, 1.45, 1.13], [2.47, 9.99, 6.05], [10.29, 9.92, 8.97]], "Zr": [[0.25, 10.19, 3.92], [10.34, 4.98, 5.52], [6.46, 6.69, 0.68], [1.31, 9.02, 1.05], [8.01, 10.22, 5.69], [1.34, 6.84, 9.57], [7.62, 3.05, 6.95]]}}, "density": {"method": "The volume that VASP's r²SCAN+rVV10 gave after the learned potential's quench.", "known_error": "It was 4% from the measured density (root mean square) in 45 oxide glasses and dense films.", "g_per_cm3": 4.01}, "thermal_conductivity": {"method": "Calculated by the harmonic theory of Allen and Feldman, in r²SCAN+rVV10 without spin, by our plane-wave PAW DFT code. That relaxed the cell's atoms again at its volume, to 0.003 eV/Å, and found its force constants by perturbation theory, at 500 eV and Γ. They were interpolated to 4×4×4 wavevectors, with the long-ranged forces of the Born charges. A mode's diffusivity sums its couplings to the others by the heat flux, and we gave that sum's delta function a Gaussian's standard deviation of 1.3 meV, which is four spacings of the lower half of the modes. The modes have Bose–Einstein statistics, and the structure is frozen at every temperature. Anharmonicity, the long free paths of sound waves, any electrons' heat and a film's interfaces are left out.", "known_error": "It usually reads low, and it failed its check on films. For about 55 bulk oxide glasses at room temperature, it gave a median 0.8 of the measured value, and 0.65 to 1.1 for eight in ten. About a quarter of those were measured as diffusivities, which we multiplied by our own heat capacities. For 19 oxide and nitride films the median was 0.8 too, but that range was 0.5 to 1.6, and it predicted the changes between one laboratory's films no better than assuming none. In–Zn and In–Ga–Zn oxides read 0.45 to 0.75, and no oxide of Hf or Zr could be checked. Other temperatures are nearly unchecked, and the cold values can be much lower still, as Si₃N₄'s was at 100 K.", "cautions": ["Some of these results are doubtful; see the notes after them."], "at_300_k_w_per_m_k": 0.833, "along_x_y_and_z_at_300_k_w_per_m_k": [0.898, 0.875, 0.728], "by_temperature_w_per_m_k": {"100 K": 0.404, "150 K": 0.565, "200 K": 0.683, "250 K": 0.77, "300 K": 0.833, "400 K": 0.916, "500 K": 0.964, "600 K": 0.994}, "notes_on_the_results": {"cautions": ["In this cell, some interpolated modes away from Γ are imaginary, and are left out."]}}, "dielectric_response": {"method": "Perturbation theory in r²SCAN+rVV10 by our DFT code, on a shifted 2×2×2 mesh, with the ions' part from the harmonic modes at Γ. One soft mode can dominate that part in a cell.", "known_error": "These weren't themselves checked against measurements. In 356 oxide cells both constants were a median 2% above those of a method in VASP, whose static constant erred by about 25% against measured oxides. That one was 1.6 to 1.8 times too high for five of nine films with much La or Zr, and only 0.4 to 0.6 of the four highest measured constants, those of Nb₂O₅, SrTa₂O₆, LaLuO₃ and a bismuth borate.", "electronic_dielectric_constant": 4.28, "static_dielectric_constant": 19.2, "mean_born_charges_e": {"Nb": 6.22, "O": -2.36, "Si": 3.73, "Ti": 4.76, "Zr": 5.1}}, "run_times": ["r²SCAN+rVV10 relaxation, perturbation theory with a field and Allen–Feldman sums in our DFT code (97 atoms): 447 s on 16 vCPUs (AMD EPYC)."]}